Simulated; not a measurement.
{"property": "core-level binding energies and their shifts (XPS)", "surface": "bare In₀.₅Ga₀.₅As(110)", "species": "H2S (hydrogen sulfide), adsorbed whole. Its S is bonded to 1 Ga of the surface.", "structure_from": "r²SCAN+rVV10 in our DFT code relaxed it, after a search with a learned potential. It's the lowest structure found in which the adsorbate stays whole, and its reactions, which may lead lower, weren't searched for. In that functional it lies at -0.82 eV from the clean slab and the free adsorbate.", "series": ["Core levels after adsorption of the hydrides of Si, P, S and Cl on bare In₀.₅Ga₀.₅As(110), changing the element", "Core levels after adsorption of H2S on the bare (110) faces of zinc-blende semiconductors, changing the compound"], "slab": "The slab was cut from the bulk crystal, with 5 atomic layers and a bare, relaxed back. The lowest 2 are held. Here its cell has 30 As, 15 In, 15 Ga, S and 2 H in all, on 1.46 nm², which makes 0.69 of the added species per nm². The alloy is modelled as ordered, with alternate cube planes of In and Ga, so that the two alternate along the face's chains.", "definition": "A binding energy is the energy that takes one electron out of that atom's core shell, with the other electrons relaxed and the nuclei held, as in the main line of an X-ray photoelectron spectrum (XPS). It counts from the clean face's vacuum level, with the substrate's own lines held where they are on the clean face, as spectra are aligned in practice. A measured spectrum counts from the sample's Fermi level, and so lies several eV lower, so it's the distances between the lines here, the substrate's included, that compare with one. A shift is this line less the other, so that a positive one is a higher binding energy. Its initial-state part is the change in the depth of the shell's Kohn–Sham level without a hole, and its final-state part is the rest, which is negative where the hole is better screened. Satellites, multiplets and vibrations are left out.", "method": "Plane-wave PAW DFT in VASP 6.6.1, in r²SCAN, HSE06 and PBEsol, all on that one structure, with a cutoff of 450 eV, real-space projectors, Gaussian smearing of 0.05 eV, a shifted 2×2 mesh, and the Coulomb kernel cut off across the vacuum. The PAW files are As_GW, In_d, Ga_d, S_GW and H. Each energy is the difference of two self-consistent total energies, with and without the hole (ΔSCF). The hole is spherical and has no spin, and the rest of the core is frozen. The runs have no spin. The electron leaves the slab. Our own classical correction turns the thin slab, with a hole in every cell, into a thick solid with one hole. It treats the hole as a charge in a layered dielectric (after Komsa and Pasquarello, Phys. Rev. Lett. 110, 095505, 2013), whose permittivity is the slab's own answer to a field in r²SCAN. With a hole the bands' fillings are held, with few or no empty bands, so VASP's warnings of too few bands and of their order are expected. The energy is minimised until a step gains under 3 meV, or for at most 16 steps (twice, if those still gain over 30), in PBEsol from the ground state's orbitals, and then in each other functional from the last one's. That aims at the state which grows out of the ground state, though where the hole pulls an empty level down, electrons can drift into it. HSE06 took one point of that mesh, plus r²SCAN's change from there to the whole mesh. Charges are Bader's, from critic2, and count the hole's own. They're only a rough guide to a shift, since a hole makes its atom's basin swell, and the border between two atoms of one element moves easily. So a species' gain of Bader electrons overstates what the hole draws from the slab, most of all where its atom is bonded to the surface. A bond here is a distance within about 0.4 Å of the sum of two covalent radii.", "scale": "The calculation gives only differences, so each functional is made to match one measured line of each element, which no shift depends on: S 2p3/2 at 170.2 eV in H2S gas (as given by Jolly, 1980); Ga 2p3/2 at 1116.4 eV from the Fermi level in gallium (as given by the X-Ray Data Booklet), with HSE06 made to match r²SCAN on GaMe3 gas instead; As 3d5/2 at 41.7 eV from the Fermi level in arsenic (as given by the X-Ray Data Booklet), with HSE06 made to match r²SCAN on AsH3 gas instead; In 3d5/2 at 443.9 eV from the Fermi level in indium (as given by the X-Ray Data Booklet), with HSE06 made to match r²SCAN on InMe3 gas instead. ", "known_errors": "Our lab check was on bare and ended faces of Si, Ge, diamond and SiC, small organic molecules on Si and Ge, and bare III–V faces. r²SCAN missed 31 measured shifts between two lines of one element in one sample by 0.12 eV on average, or 25% of their mean size (HSE06 by 0.12 eV and PBEsol by 0.14 eV), and by 0.6 at most, and had the right sign in 24 of the 25 of 0.2 eV or more. It missed 6 distances between lines of unlike elements by 0.17 eV on average, or 0.06% (HSE06 by 0.16 eV and PBEsol by 0.24 eV), and by 0.3 at most. In a change of those from one species or surface to another it missed by 0.23 eV, or 25% of the changes' mean size. That met our own marks. It had no case like this one, with such a species on this sort of substrate, so these values' errors may be larger. The scale of Ga, As and In is set in a metallic crystal, and carries over to other materials less well. On such scales r²SCAN's binding energies of gases were off from measurements by -0.1 to +0.1 eV for Sn, -1.2 to -0.3 eV for Ti, -1.1 to -0.3 eV for Cr, +0.3 to +0.4 eV for Fe and +0.2 to +0.9 eV for Co (at most 0.3%), and no other element was tested. A distance between such a line and another element's has that error too, and shifts between like compounds should be surer. On the molecules by which we chose the PAW files, r²SCAN's shifts differed on average from those of all-electron PySCF, whose whole core relaxes, by 0.29 eV for S (6%; 6 molecules; 0.05 eV in the final-state part alone), 0.04 eV for Ga (2%; 4 molecules; 0.29 eV in the final-state part alone), 0.07 eV for As (3%; 3 molecules; 0.03 eV in the final-state part alone) and 0.04 eV for In (2%; 3 molecules; 0.08 eV in the final-state part alone). In tests on a few insulators and semiconductors, a line moved by 0.03 eV on average and 0.16 at most with the holes twice as far apart, at the same coverage (21 holes, in PBEsol); by 0.03 eV on average and 0.10 at most with a thicker slab (9 holes, in PBEsol); by 0.01 eV on average and 0.08 at most with a finer k-mesh (15 holes, in PBEsol); by 0.03 eV on average and 0.13 at most with a cutoff of 600 eV and exact projectors (9 holes, in r²SCAN). Between our thin slabs of one compound, the distance of the substrate's own lines from each other varies by up to about 0.4 eV (0.7 in SrTiO₃). No shift of a surface species from a free molecule was checked against measurements, and such a one also has the error of the face's vacuum level. The lines are for this coverage, and include the field of the species in the other cells. In three PBEsol tests outside metals, a quarter of the coverage moved a line by 0.14 to 0.37 eV, or 14 to 27% of the species' change to the vacuum level. A line also depends on its structure: bonds 0.02 Å shorter moved one molecule's Hf 4f by 0.22 eV.", "substrate": {"about": "Its own lines are of a hole on one atom near the clean slab's middle, which is only 4 Å under its outermost atoms, moved by their initial-state shifts to the mean of that element's atoms there.", "binding_energy_eV": {"In 3d5/2": {"r²SCAN": 449.01, "HSE06": 448.97, "PBEsol": 448.91}, "Ga 2p3/2": {"r²SCAN": 1121.79, "HSE06": 1121.81, "PBEsol": 1121.62}, "As 3d5/2": {"r²SCAN": 45.48, "HSE06": 45.52, "PBEsol": 45.56}}, "electronic_permittivity_in_the_slab's_middle_in_r²SCAN": 12.3, "change_of_the_vacuum_level_from_the_clean_face's_in_r²SCAN_eV": -0.15}, "lines": [{"line": "S 2p3/2", "atom": "S1", "which_is": "S in H2S, bonded to 2 H, and to Ga of the surface", "atoms_like_it_with_itself": 1, "bond_lengths_ang": {"H": [1.36, 1.38], "surface Ga": [2.53]}, "height_over_the_clean_face's_outermost_heavy_atom_ang": 1.4, "binding_energy_eV": {"r²SCAN": 168.39, "HSE06": 168.45, "PBEsol": 168.28}, "shifts": [{"from": "free H2S's S bonded to 2 H", "eV": {"r²SCAN": -1.82, "HSE06": -1.75, "PBEsol": -1.92}, "initial-state_part_in_r²SCAN_eV": 1.38, "final-state_part_in_r²SCAN_eV": -3.2}], "in_r²SCAN": {"bader_charge_without_and_with_the_hole_e": [-0.13, -0.18], "species'_gain_of_bader_electrons_with_the_hole": 0.5, "correction_for_the_hole's_images_already_included_eV": 2.07}}, {"line": "Ga 2p3/2", "atom": "Ga2", "which_is": "surface Ga bonded to 3 As, and to S of the species", "atoms_like_it_with_itself": 1, "bond_lengths_ang": {"As": [2.46, 2.46, 2.47], "species S": [2.53]}, "height_over_the_clean_face's_outermost_heavy_atom_ang": -0.6, "binding_energy_eV": {"r²SCAN": 1121.87, "HSE06": 1121.91, "PBEsol": 1121.71}, "shifts": [{"from": "the substrate's own line", "eV": {"r²SCAN": 0.08, "HSE06": 0.1, "PBEsol": 0.09}, "initial-state_part_in_r²SCAN_eV": -0.13, "final-state_part_in_r²SCAN_eV": 0.21}], "in_r²SCAN": {"bader_charge_without_and_with_the_hole_e": [0.74, 0.67], "correction_for_the_hole's_images_already_included_eV": 1.97}}], "agreement_of_the_functionals": {"shifts_whose_sign_they_agree_on": 1, "shifts_whose_sign_they_disagree_on": 0, "other_shifts_within_0.1_eV_of_zero_in_one_or_more": 1, "their_mean_span": "0.10 eV, or 10% of the shifts' mean size"}, "clean_face's_top_atoms'_binding_energies_in_r²SCAN_eV": ["Ga bonded to 3 As, 0.8 Å deep: 1121.99"], "structure": {"about": "In Å, with z along the outward normal. The atoms with lines are numbered, and the rest of the species and the slab's nearest atoms follow.", "cell_ang": [[10.16, 0.0, 0.0], [-0.061, 14.347, 0.0], [0.0, 0.0, 21.0]], "atoms": ["S1 0.00 0.00 0.00", "Ga2 0.77 1.28 -2.04", "H -1.31 -0.08 -0.35", "H 0.21 -1.28 -0.47", "As -0.18 -0.13 -3.81", "As -0.16 -3.40 -1.67", "As -0.14 3.48 -1.43", "As 3.19 1.43 -1.60", "As -3.49 -1.30 -1.47"]}, "run_times": ["the ground state of a slab in VASP, in PBEsol and then r²SCAN, with its answer to a field (63 atoms): 664 s on 16 vCPUs (Intel Xeon).", "the ground state of a slab in VASP, in PBEsol and then r²SCAN and then HSE06 (63 atoms): 1,475 s on 16 vCPUs (Intel Xeon).", "a core hole of a slab in VASP, in PBEsol and then r²SCAN, 2 runs (63 atoms): 438 to 515 s each on 16 vCPUs (AMD EPYC, Intel Xeon).", "a core hole of a slab in VASP, in PBEsol and then r²SCAN and then HSE06, 2 runs (63 atoms): 992 to 1,000 s each on 16 vCPUs (AMD EPYC, Intel Xeon)."]}